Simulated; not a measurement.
{"formula": "C12H12I3N2Sb", "space_group": "P-1", "property": "Bader charges", "method": {"name": "r²SCAN+rVV10, with Bader's analysis of the density", "program": "our DFT code", "known_error": "In our tests on over 100 crystals, our DFT code's and VASP's mean charges of an element differed by 0.01 e in the median, and by about 0.3 e at most, in perchlorates, where our DFT code's match a calculation with all the electrons."}, "notes": ["Sites are numbered by element in the order of the structure's list, and are given only where an element's atoms differ by 0.05 e or more.", "A Bader charge is not an oxidation state: in a salt it's usually smaller, and in an alloy it also counts how the atoms share the space.", "Our own script averages the atoms' charges, and gives any maximum of the density on a bond between two like atoms of a non-metal or metalloid to those atoms.", "The values leave out spin–orbit coupling.", "The remaining notes are on the crystal's structure and ground state.", "The gap in r²SCAN+rVV10 is typically 20 to 30% too narrow, by our tests.", "With spin–orbit coupling a gap in r²SCAN+rVV10 is usually too narrow, so it needn't be nearer the real one than the gap without."], "caution": "The crystal's structure or ground state is in some doubt; see the notes after the results.", "values": {"mean_charges_e": {"N": -1.37, "H": 0.07, "C": 0.17, "Sb": 1.29, "I": -0.47}, "charges_of_unlike_sites_e": {"H1": 0.08, "H2": 0.09, "H3": 0.08, "H4": 0.08, "H5": 0.08, "H6": 0.04, "H7": 0.09, "H8": 0.03, "H9": 0.08, "H10": 0.04, "H11": 0.02, "H12": 0.08, "C1": 0.52, "C2": -0.02, "C3": 0.52, "C4": 0.53, "C5": -0.03, "C6": 0.0, "C7": -0.01, "C8": 0.52, "C9": 0.02, "C10": 0.02, "C11": -0.01, "C12": -0.02, "I1": -0.44, "I2": -0.54, "I3": -0.43}, "mean_basin_volumes_Å3": {"N": 14.5, "H": 6.7, "C": 10.5, "Sb": 22.0, "I": 50.4}}, "structure": {"cell": {"a": 9.054, "b": 9.932, "c": 10.985, "alpha": 63.76, "beta": 73.96, "gamma": 85.38}, "sites": [["N", "2i", 0.122, 0.1317, 0.1912], ["N", "2i", 0.2636, 0.2492, 0.7146], ["H", "2i", 0.028, 0.6964, 0.8542], ["H", "2i", 0.099, 0.4075, 0.7021], ["H", "2i", 0.153, 0.4934, 0.1253], ["H", "2i", 0.2861, 0.9738, 0.2324], ["H", "2i", 0.2762, 0.6025, 0.677], ["H", "2i", 0.3007, 0.4533, 0.3611], ["H", "2i", 0.3657, 0.7121, 0.3017], ["H", "2i", 0.4243, 0.5571, 0.1012], ["H", "2i", 0.4417, 0.1055, 0.7225], ["H", "2i", 0.4393, 0.3147, 0.3908], ["H", "2i", 0.4404, 0.5851, 0.867], ["H", "2i", 0.48, 0.1493, 0.2165], ["C", "2i", 0.0861, 0.2746, 0.1601], ["C", "2i", 0.1872, 0.3792, 0.1491], ["C", "2i", 0.2183, 0.3853, 0.7023], ["C", "2i", 0.2617, 0.09, 0.2088], ["C", "2i", 0.3177, 0.493, 0.6885], ["C", "2i", 0.3315, 0.3358, 0.1716], ["C", "2i", 0.3687, 0.1881, 0.1997], ["C", "2i", 0.4102, 0.2165, 0.7135], ["C", "2i", 0.4193, 0.4296, 0.3203], ["C", "2i", 0.4412, 0.4411, 0.1713], ["C", "2i", 0.4708, 0.4604, 0.6873], ["C", "2i", 0.4838, 0.6817, 0.2999], ["Sb", "2i", 0.0675, 0.0565, 0.7697], ["I", "2i", 0.0319, 0.7289, 0.4655], ["I", "2i", 0.1985, 0.8299, 0.0312], ["I", "2i", 0.2866, 0.9445, 0.6008]], "relaxed_in": "r²SCAN+rVV10", "starting_structure": "a measured one from the Crystallography Open Database"}, "ground_state": {"method": "r²SCAN+rVV10", "program": "our DFT code", "energy_above_hull_meV_per_atom": 182, "magnetic_order": "none"}, "notes_on_the_results": {"notes": ["The basins leave out 4% of the cell, where the density is under 0.001 electrons per bohr³.", "The remaining notes are on the crystal's structure and ground state.", "The ground state's band edges weren't searched for again with spin–orbit coupling, so its gap with that may be too wide."]}, "run_times": {"this_property": ["Our DFT code, r²SCAN+rVV10 single point with Bader charges (60 atoms, 48 k-points): 41 s on 16 vCPUs (AMD EPYC)."]}}